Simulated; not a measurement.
{"step": "Co(iPr-amd)2* → Co(CH3CH(CH3)NC(CH3)NC(CH3)CH3)(iPr-amd)* + H*", "covered_by": "H*, 16 in the cell, or 10.2 a nm²", "abbreviations": {"iPr-amd": "N,N'-diisopropylacetamidinate, C8H17N2"}, "face": "CoSi(100)", "about": "Part of a network of reactions for the thermal atomic layer deposition of CoSi on itself. The slab was cut from the crystal at rev-vdW-DF2's lattice (a = 4.419 Å), and is 7.5 Å thick, with its lowest 50% of atoms held and Co and Si outermost. In rev-vdW-DF2 it had the lowest surface energy, by only 1 to 3%, of 29 endings of 6 low-index faces that aren't polar, each in its smallest cell, at chemical potentials midway between those of the film's equilibria with its two neighbouring solids. In rev-vdW-DF2's tests of this slab with Cl, CO and an adatom, a finer k-mesh than the energies' moved an energy of adsorption by up to 0.008 eV (0.5%), a wider cell (where the site was the same) by 0.005 eV (0.3%), and more held layers by 0.01 eV (0.7%), where the percentages are of those energies' mean size. The clean slab has no moment in rev-vdW-DF2, but r²SCAN+rVV10 has a magnetic state that is 20 meV an atom lower, which isn't used.", "method": "Plane-wave PAW DFT in our DFT code. rev-vdW-DF2 made the structures and vibrations, from starts that learned potentials proposed, and r²SCAN+rVV10, optB88-vdW and RPBE are single points on those structures. optB88-vdW is close kin to rev-vdW-DF2, so their agreement shows little. RPBE has no dispersion, so it binds large fragments too weakly, to the slab and to each other. A star marks what is adsorbed. Energies are electronic, with no zero-point energy unless they say so. PET-MAD ran with D3 dispersion. The slab is Co64Si64, with its lowest 64 atoms held, in a cell of 1.56 nm² by 27.5 Å, with a dipole correction. Its k-mesh is 2×2 shifted for structures and 2×2 shifted for energies, which are extrapolated from a Gaussian smearing of 0.2 eV. Each energy had a search for lower electronic states. rev-vdW-DF2's also tested for a magnet, and the other methods have spin only where it found one. In a bond or a structure the slab's atoms are marked (s) and the layer's (l), and z is from the slab's highest atom under the layer alone. Atoms count as bonded within 1.22 times the sum of their covalent radii plus 0.1 Å, and hollows of different stacking aren't told apart. Wavenumbers are with the slab held still, so by the reduced mass the stretch of a bond to one of its atoms is too low, by up to about half where that atom is much the lighter. The layer is held still too, so the stretch of a heavy atom's bond to one of its light atoms can be several times too low. The layer's copies are spectators, and whatever the equation names is added to them. Every structure has that same count, which stay whole on the slab but are arranged anew, and its energy is taken against the layer alone, as its own search arranged it, which needn't be the lowest way. What is added can squeeze the spectators into the rest of a small cell, which can cost more than on a wide face at this coverage. Only a metal atom that is added, bare or in a complex, may bond to spectators, and not if one of its ligands is their like. Any other bond to one counts as another species, and so as another step. Whether such a layer would form, or last at a process's temperature, isn't tested here. Each reactant and product is at its lowest found, in a cell of its own with the whole layer. But Co(iPr-amd)2* was sought by landing the free molecule, so a lower form may lie behind a barrier. A path may pass through such a form, and the values still count from the given one.", "the_layer_alone_in_rev-vdW-DF2": {"copies_by_their_bonds": {"H to 1 Co": 8, "H to 1 Co and 1 Si": 8}}, "search": "The learned potential PET-MAD began 18 scans and 40 guesses with the bonds half made, tried tops in 112 further arrangements of the spectators, and refined the lowest. Another search began from a low pose of Co(iPr-amd)2* that DFT had relaxed, and DFT also tried pulling that apart. DFT tried only the lowest few paths, and a lower one may exist. Moves between sites, of the spectators too, are taken to be faster than the step.", "known_errors": ["Against 15 barriers of small molecules on Ru, Rh, Ir and NiAl, derived from measurements (three are those of functionals that match molecular beams, one of them RPBE), the mean absolute error was 0.41 eV (46% of the mean size) in rev-vdW-DF2, 0.50 (55%) in r²SCAN+rVV10, 0.35 (39%) in optB88-vdW and 0.16 (18%) in RPBE. On average rev-vdW-DF2 put the 7 from the gas 0.56 eV (77%) too low, the 5 splittings on the surface 0.29 eV (31%) too low and the 3 recombinations 0.28 eV (22%) too high. In rev-vdW-DF2, 29 differences between them of over 0.2 eV (0.87 on average) were 58% off, and 86% had the right sign. So rev-vdW-DF2 missed our pass mark (0.2 eV and 25%, with differences under 50% off and 85% right in sign). RPBE met it. Trends between faces are barely tested. No measured case had a halogen, a precursor or a large ligand, or was on Mo or a silicide.", "In all 26 whole reactions that were checked against tabulated enthalpies (of metal halides, carbonyls and RuO₄), all four methods put the way from the gaseous precursor to the film too far uphill, by a mean 1.6 to 1.9 eV a molecule (47% to 57% of the mean size). Their spread doesn't show this error, and how it's shared among the steps is unknown.", "That check is of clean faces. Among spectators only two values were checked, water's binding among O on Ru and CO's barrier to burning among O on Rh (with 0.44 of a layer, against the measured 0.5), and the mean absolute error was 0.18 eV (20% of the mean size) in rev-vdW-DF2, 0.33 (37%) in r²SCAN+rVV10, 0.18 (21%) in optB88-vdW and 0.27 (30%) in RPBE. These are too few for a pass.", "A lower arrangement may exist. A fragment that is no step's reactant has seldom had such a start.", "Of 161 random states and tops on covered faces, a search twice as long from another seed found one lower by over 0.1 eV for 29 (18%), by 1.12 eV at most, and only a higher one for 25. It found one for 1 of the 2 that had none.", "In 14 random cases with no spin in the narrower cells, VASP's r²SCAN+rVV10 gave the saddles' heights over their two ends within 0.008 eV of this program's on average (1.0% of their mean size), and 0.04 eV at worst."], "outcome": "The top is a saddle that was converged on DFT's forces, with a negative curvature along its mode. DFT relaxations from its two sides gave the structures before and after it. Those could stop at 0.05 eV/Å, so either may be a shelf and no true minimum.", "top_above_the_reactants_eV": {"covered": {"rev-vdW-DF2": 0.75, "r²SCAN+rVV10": 0.75, "optB88-vdW": 0.77, "RPBE": 0.6, "range": "0.17 eV, 24% of their mean size (0.02 eV without RPBE)"}, "clean": {"rev-vdW-DF2": 0.78, "r²SCAN+rVV10": 0.84, "optB88-vdW": 0.83, "RPBE": 0.84}}, "top_above_the_free_molecule_eV": {"covered": {"rev-vdW-DF2": -1.63, "r²SCAN+rVV10": -1.06, "optB88-vdW": -1.61, "RPBE": 2.79, "range": "4.42 eV, 249% of their mean size (0.57 eV without RPBE)", "signs": "differ, but only by RPBE's"}, "clean": {"rev-vdW-DF2": -3.57, "r²SCAN+rVV10": -3.15, "optB88-vdW": -3.6, "RPBE": 0.58}}, "rise_of_the_top_from_the_clean_face_eV": {"rev-vdW-DF2": 1.94, "r²SCAN+rVV10": 2.09, "optB88-vdW": 1.99, "RPBE": 2.21, "range": "0.27 eV, 13% of their mean size (0.15 eV without RPBE)", "signs": "agree"}, "entrance": "PET-MAD pressed the molecule through the layer onto the slab and lifted it off in several ways, and DFT relaxed only the highest point of the lowest one or two, with the height of its centre held and springs that keep its bonds from stretching far, which can raise it. A point whose layer then moved by over 0.8 Å is passed over, so the easiest way in may be lower. It lay 3.2 Å from the slab, and at -1.06 eV against the free molecule in rev-vdW-DF2. So no clear barrier over the gas was seen, but the potential may hide one further in. The layer moved by up to 0.5 Å in that relaxation, so a point further in may lie higher.", "rates": {"about": "By transition-state theory, at kT/h over the highest in free energy of the top and the two sides, with no tunnelling, diffusion or count of equivalent paths. Where two fragments meet, a constant is per site, and is to be multiplied by both coverages. The adsorbate's atoms vibrate harmonically on a rigid slab, with imaginary modes and those under 50 cm⁻¹ raised to that, which understates the entropy of what is loosely bound. They leave out the layer's own vibrations and the entropy of its arrangements. The products apart have no energy here, so no rise to them is counted.", "°C": [200, 300, 400], "forward": {"rev-vdW-DF2_zero_point_change_to_the_top_eV": -0.2, "rev-vdW-DF2_prefactor_over_the_top_at_300_°C_per_s": "1.5e+13", "log10_rate_constant_per_s": {"rev-vdW-DF2": [7.2, 8.3, 9.1], "r²SCAN+rVV10": [7.2, 8.3, 9.1], "optB88-vdW": [7.0, 8.1, 9.0], "RPBE": [8.8, 9.7, 10.3], "range": [1.8, 1.6, 1.3], "range_without_RPBE": [0.2, 0.2, 0.1]}}, "from_the_gas": {"about": "Of an ideal gas that is trapped at every collision, and then either leaves or takes this step, on 15 sites a nm². It assumes a free way to where the path begins, which may be a ready hole in the layer, so the real chance may be orders of magnitude lower.", "collisions_per_site_and_s_at_10_Pa": [4400.0, 4000.0, 3700.0], "log10_chance_per_collision_if_the_way_in_is_free": {"rev-vdW-DF2": [0.0, 0.0, 0.0], "r²SCAN+rVV10": [0.0, -0.7, -2.0], "optB88-vdW": [0.0, 0.0, 0.0], "RPBE": [-39.7, -34.5, -30.8], "range": [39.7, 34.5, 30.8], "range_without_RPBE": [0.0, 0.7, 2.0]}}}, "in_rev-vdW-DF2": {"apart": {"Co(iPr-amd)2*": "Co to 3 Co and 2 Si; N to 1 Si (×2); N to 1 Co (×2)", "H*": "H to 1 Co"}, "along_the_path": {"before": {"eV_against_the_top_on_the_structures_mesh": -0.5, "parting_C35–H36_Å": 1.14, "bonded": "Co to 2 Co and 2 Si; N to 1 Si; N to 1 Co; Co to a spectator's H"}, "top": {"eV_against_the_top_on_the_structures_mesh": 0.0, "parting_C35–H36_Å": 1.45, "bonded": "Co to 2 Co and 2 Si; N to 1 Si; N to 1 Co; H to 1 Co; Co to a spectator's H"}, "after": {"eV_against_the_top_on_the_structures_mesh": -0.51, "parting_C35–H36_Å": 2.44, "bonded": "Co to 1 Co and 2 Si; N to 1 Si; N to 1 Co; H to 1 Co; Co to a spectator's H"}}, "at_the_top": {"bonds_to_the_slab_Å": {"Co1–Si(s)": [2.18, 2.41], "Co1–Co(s)": [2.49, 2.77], "N7–Si(s)": [1.9], "N18–Co(s)": [1.99], "H36–Co(s)": [1.62]}, "own_bonds_Å": {"C2–C6": 1.51, "C6–N7": 1.32, "N7–C8": 1.5, "C8–C10": 1.53, "C8–C14": 1.53, "Co1–N18": 2.0, "C6–N18": 1.4, "N18–C19": 1.52, "C19–C21": 1.52, "C19–C25": 1.53, "C29–C33": 1.52, "C33–N34": 1.36, "N34–C35": 1.35, "C35–C37": 1.51, "C35–C41": 1.52, "Co1–N45": 2.02, "C33–N45": 1.31, "N45–C46": 1.49, "C46–C48": 1.54, "C46–C52": 1.53}, "bader_charge_e": -0.63, "bader_charges_e": {"Co1": 0.24, "C2": 0.02, "C6": 0.91, "N7": -1.35, "C8": 0.3, "C10": 0.03, "C14": 0.02, "N18": -0.98, "C19": 0.3, "C21": 0.02, "C25": 0.01, "C29": 0.01, "C33": 1.02, "N34": -1.13, "C35": 0.52, "C37": 0.03, "C41": -0.0, "N45": -1.1, "C46": 0.32, "C48": 0.03, "C52": 0.01}, "work_function_eV": {"the_layer_alone": 4.95, "with_it": 3.48}, "wavenumbers_cm-1": "436i 45 63 64 79 90 97 107 115 122 136 140 150 158 174 178 179 184 187 190 199 202 210 212 223 227 230 239 243 245 257 267 271 288 290 304 317 327 335 365 378 400 406 417 425 437 481 485 497 510 526 574 611 633 668 679 754 769 774 808 816 861 864 882 897 901 908 909 923 932 933 935 962 965 972 993 997 1000 1002 1052 1070 1096 1102 1111 1116 1119 1147 1149 1168 1189 1221 1238 1271 1280 1283 1305 1333 1335 1337 1342 1343 1345 1347 1350 1350 1359 1362 1364 1365 1407 1409 1414 1417 1419 1421 1423 1428 1430 1432 1433 1435 1438 1441 1443 1446 1448 1455 1459 1468 1498 1521 1541 2915 2920 2937 2939 2940 2951 2952 2954 2957 2961 2963 2970 2984 2986 2988 3002 3005 3007 3009 3011 3015 3018 3024 3031 3035 3036 3040 3056 3062 3063 3078 3085 3125", "to_the_nearest_spectators_Å": ["Co1–H(l) 1.67", "H23–H(l) 1.98", "H54–H(l) 2.02"], "structure_Å": "Co1 0.00 0.00 1.41; C2 -1.11 1.71 4.13; H3 -0.45 0.86 4.36; H4 -0.88 2.54 4.82; H5 -2.13 1.37 4.29; C6 -0.92 2.11 2.69; N7 -1.87 2.74 2.03; C8 -3.08 3.33 2.70; H9 -3.61 3.79 1.86; C10 -4.07 2.38 3.36; H11 -3.82 2.12 4.40; H12 -4.17 1.46 2.78; H13 -5.05 2.87 3.37; C14 -2.68 4.49 3.62; H15 -3.59 5.07 3.86; H16 -1.98 5.17 3.12; H17 -2.24 4.15 4.57; N18 0.32 1.86 2.08; C19 1.40 2.30 3.07; H20 1.12 1.86 4.04; C21 2.81 1.83 2.78; H22 2.86 0.79 2.43; H23 3.31 2.46 2.04; H24 3.39 1.90 3.72; C25 1.36 3.82 3.20; H26 1.62 4.30 2.25; H27 0.37 4.19 3.51; H28 2.09 4.15 3.96; C29 -0.49 -2.80 4.68; H30 -0.29 -3.79 4.25; H31 -1.43 -2.84 5.24; H32 0.32 -2.58 5.38; C33 -0.59 -1.74 3.59; N34 -1.82 -1.23 3.32; C35 -2.88 -1.97 2.94; H36 -2.96 -1.72 1.51; C37 -4.25 -1.43 3.31; H38 -4.26 -0.34 3.29; H39 -5.03 -1.82 2.65; H40 -4.48 -1.76 4.34; C41 -2.85 -3.49 2.91; H42 -1.88 -3.89 2.56; H43 -3.64 -3.88 2.25; H44 -3.04 -3.89 3.92; N45 0.44 -1.20 2.98; C46 1.84 -1.51 3.36; H47 2.43 -1.03 2.57; C48 2.26 -0.87 4.69; H49 1.90 0.17 4.77; H50 3.36 -0.85 4.75; H51 1.89 -1.42 5.56; C52 2.27 -2.98 3.32; H53 1.93 -3.56 4.18; H54 1.93 -3.48 2.40; H55 3.38 -3.01 3.32; Co(s) -0.10 -1.67 -0.79; Si(s) -1.03 0.57 -0.70; Si(s) 1.64 -0.21 -0.02; Co(s) 0.54 2.06 0.11; Si(s) -1.64 3.05 0.16; Co(s) -2.61 -1.12 0.04; H(l) -0.81 -1.31 0.75; H(l) 3.95 4.07 1.09; H(l) 0.29 -3.47 1.23"}}, "notes": ["Each method takes the free molecule at its own lowest spin, with 1 unpaired electron in rev-vdW-DF2, but 3 in r²SCAN+rVV10 and 3 in RPBE. On the surface they all began from rev-vdW-DF2's spin, so one that favours another may bind it too weakly, by up to several tenths of an eV.", "In RPBE the reactant lies above the free molecule at this structure, so barriers and rates from that state mean little there."], "doubts": ["Some of these results are doubtful; see the notes after them."], "notes_on_the_results": {"doubts": ["Co(iPr-amd)2* has a moment, but r²SCAN+rVV10 would make the whole slab a magnet. So that method ran without spin, and its energy includes rev-vdW-DF2's change with spin, of -0.07 eV.", "Co(iPr-amd)2* on the clean face has a moment, but r²SCAN+rVV10 would make the whole slab a magnet. So that method ran without spin, and its energy includes rev-vdW-DF2's change with spin, of -0.08 eV.", "The clean face's top has a moment, but r²SCAN+rVV10 would make the whole slab a magnet. So that method ran without spin, and its energy includes rev-vdW-DF2's change with spin, of -0.00 eV."]}, "run_times": ["a search for a fragment's layers with the learned potential PET-MAD (165 atoms): 6,448 s on 16 vCPUs (Intel Xeon).", "anneals by molecular dynamics, and relaxations with a learned potential, and not DFT (144 atoms): 47 s on one shared H100.", "relaxations with a learned potential, and not DFT (144 atoms): 1 s on one shared H100.", "rev-vdW-DF2 relaxation of a slab in our DFT code, 4 runs (144 atoms): 123 to 362 s each on 16 vCPUs (AMD EPYC, Intel Xeon).", "rev-vdW-DF2 single point on a slab in our DFT code, with a search for lower electronic states, 4 runs (144 to 199 atoms): 45 to 1,797 s each on 16 vCPUs (AMD EPYC, Intel Xeon).", "a search for a fragment's poses with the learned potential PET-MAD (183 atoms): 3,096 s on 16 vCPUs (AMD EPYC).", "a search for a step's saddles with the learned potential PET-MAD, 3 runs (183 to 199 atoms): 3,241 to 6,184 s each on 16 vCPUs (AMD EPYC, Intel Xeon).", "a search for a fragment's poses among spectators with the learned potential PET-MAD (199 atoms): 2,786 s on 16 vCPUs (AMD EPYC).", "rev-vdW-DF2 search for a saddle and its ends in our DFT code, with the learned potential PET-MAD choosing the steps, 3 runs (199 atoms): 2,049 to 8,035 s each on 16 vCPUs (AMD EPYC).", "r²SCAN+rVV10 single point on a slab in our DFT code, with a search for lower electronic states, 2 runs (144 to 199 atoms): 218 to 1,095 s each on 16 vCPUs (AMD EPYC).", "optB88-vdW single point on a slab in our DFT code, with a search for lower electronic states, 2 runs (144 to 199 atoms): 55 to 247 s each on 16 vCPUs (AMD EPYC, Intel Xeon).", "RPBE single point on a slab in our DFT code, with a search for lower electronic states, 2 runs (144 to 199 atoms): 41 to 70 s each on 16 vCPUs (AMD EPYC).", "rev-vdW-DF2 force constants of an adsorbate by finite differences in our DFT code, 10 runs (199 atoms): 969 to 3,530 s each on 16 vCPUs (AMD EPYC, Intel Xeon)."]}